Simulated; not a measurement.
{"material": "amorphous La₀.₆Ga₀.₄O₁.₅ on monolayer WS₂", "family": "amorphous insulators on monolayer channels", "design": {"channel": "WS2", "host": "La", "guest": "Ga", "share": 0.4, "nitrogen": 0}, "what": "one periodic stack of amorphous La₀.₆Ga₀.₄O₁.₅ and monolayer WS₂, with two interfaces", "formula": "Ga18La26W12H8O70S24", "method": "A stack is periodic, with one perfect trigonal prismatic sheet of 12 formula units between the two faces of a film of the insulator. The film was melted and quenched alone by the learned potential PET-MAD, with every mass set to 25 u, and four hydrogens on each face, which extra anions balance (two H₂O in an oxide). Restraints kept it within 21 Å, the anions apart, and each hydrogen on an anion near its face. That potential, with D3's dispersion, laid the sheet on the film and set the stack's height. Then r²SCAN+rVV10 relaxed its atoms for up to about eight steps at Γ, and r²SCAN at one other k-point lined up the sheet and the film's middle by the potentials at their atoms. The insulator's edges are medians over 6 cells of the glass alone, which PET-MAD quenched and r²SCAN relaxed. They are from PBE0 with 1/ε∞ of exact exchange, in one snapshot of PET-MAD's zero-point and 300 K vibrations. The sheet is cut from the 2H crystal, as r²SCAN+rVV10 relaxes that. Its edges are the free sheet's in HSE06, each moved as spin–orbit coupling moves r²SCAN's. The code is our DFT code, but for the crystal, the spin–orbit shifts and the glass's ε∞, which are VASP's.", "check_against_measurements": {"summary": "This method failed its check, against 20 barriers for holes by photoemission on MoS₂ and WS₂ of one or more layers. A change of insulator was 1.31 eV off (root mean square), where 0.5 was allowed and predicting no change gives 1.28. The values were 1.0 eV off, and the worst, one each of TiO₂ and ZnO, 2.5 eV. Three changes of channel on silica were 0.95 eV off, against 0.57. Six conduction edges by internal photoemission were from 0.4 eV too low to 1.4 eV too high. These figures are from before hydrogen was tethered to the anions in the melt. The channel's gap, which the barrier for electrons subtracts, is unchecked, as are the density, the permittivity and the bonds.", "properties": {}}, "caveats": ["The barriers rest on the dipoles of the film's faces, which the potential and the assumed amount of hydrogen set, and the standard errors leave that out. The potential feels no long-range field, and nothing keeps a film unpolarised. So a stack's barriers are for the film's middle, between faces whose own can differ by 2 eV. An insulator that is grown on a sheet may meet it quite differently, and its screening of the sheet's gap isn't included.", "A stack has a gap if r²SCAN gives it over 0.3 eV at its one k-point. The others are averaged in, and the mean is unsound if they are the majority.", "By our own rule, a cell is partly crystallised if its cations' strongest Bragg peak is over half a perfect crystal's. Glassy ones have 0.15 to 0.4 of it, and some lie between.", "The hybrid's gaps of these glasses can miss those of real films by about 2 eV either way. Silica's is 9.9 eV against a measured 8.9 (Afanas'ev and Stesmans, 2000).", "The quick quench leaves defects in some films, such as molecules of water, or silicon with under four anions."], "this_stack": {"electron_barrier_ev": 2.557, "hole_barrier_ev": 0.713, "r2scan_gap_at_one_k_point_ev": 1.708}, "mean_of_all_stacks": {"electron_barrier_ev": 2.59, "hole_barrier_ev": 0.679, "percent_with_a_gap": 100.0}, "partly_crystallised": false, "strongest_bragg_peak_of_the_cations": 0.248, "closest_pair_across_without_hydrogen": {"atoms": "S–O", "angstrom": 2.83}, "hydrogens_on_no_anion": 0, "oxygens_with_two_or_more_hydrogens": 0, "quench_ps": 15.3, "structure_from_learned_potential": {"lattice_angstrom": [[10.97, 0.0, 0.0], [-5.485, 9.5, 0.0], [0.0, 0.0, 24.707]], "sites_fractional": [["W", 0.1492, 0.6562, 0.0672], ["S", 0.8145, 0.321, 0.0061], ["S", 0.8152, 0.3225, 0.1311], ["W", 0.3167, 0.9895, 0.0673], ["S", 0.9818, 0.655, 0.0044], ["S", 0.982, 0.6563, 0.1298], ["W", 0.1483, 0.157, 0.0669], ["S", 0.8147, 0.8236, 0.0045], ["S", 0.8163, 0.8227, 0.131], ["W", 0.3154, 0.4896, 0.067], ["S", 0.9798, 0.1558, 0.0047], ["S", 0.9831, 0.1573, 0.1308], ["W", 0.4817, 0.822, 0.0677], ["S", 0.1479, 0.4891, 0.0037], ["S", 0.1497, 0.4903, 0.1306], ["W", 0.4826, 0.3227, 0.0676], ["S", 0.1494, 0.9888, 0.0043], ["S", 0.1494, 0.992, 0.1286], ["W", 0.6486, 0.6555, 0.0677], ["S", 0.3151, 0.3219, 0.0043], ["S", 0.3153, 0.3234, 0.1303], ["W", 0.815, 0.9893, 0.0683], ["S", 0.4827, 0.6566, 0.0042], ["S", 0.4813, 0.655, 0.1307], ["W", 0.6473, 0.1543, 0.0683], ["S", 0.3163, 0.8231, 0.0039], ["S", 0.3147, 0.8224, 0.1306], ["W", 0.8148, 0.4893, 0.068], ["S", 0.4828, 0.1562, 0.0045], ["S", 0.481, 0.1563, 0.1313], ["W", 0.9816, 0.8226, 0.0671], ["S", 0.6496, 0.4893, 0.0041], ["S", 0.6485, 0.4891, 0.1309], ["W", 0.9826, 0.3232, 0.0679], ["S", 0.6485, 0.9881, 0.005], ["S", 0.6479, 0.9882, 0.1314], ["O", 0.6092, 0.3104, 0.6968], ["Ga", 0.4398, 0.6047, 0.8516], ["La", 0.6461, 0.0201, 0.5029], ["O", 0.0173, 0.6767, 0.5306], ["La", 0.2906, 0.5555, 0.7117], ["La", 0.4374, 0.8965, 0.8345], ["O", 0.4713, 0.0324, 0.7527], ["Ga", 0.5733, 0.2223, 0.7636], ["O", 0.9836, 0.7484, 0.6883], ["O", 0.9891, 0.1475, 0.3607], ["Ga", 0.623, 0.8413, 0.3538], ["O", 0.0567, 0.4404, 0.5251], ["O", 0.1916, 0.8156, 0.8169], ["O", 0.3491, 0.8937, 0.6584], ["O", 0.8491, 0.2377, 0.4554], ["Ga", 0.0874, 0.0727, 0.3943], ["O", 0.1098, 0.852, 0.2357], ["Ga", 0.9876, 0.6547, 0.2522], ["O", 0.9679, 0.2547, 0.8432], ["La", 0.0095, 0.3335, 0.2748], ["La", 0.2068, 0.9108, 0.7177], ["O", 0.794, 0.166, 0.6742], ["La", 0.7016, 0.4482, 0.3258], ["La", 0.2236, 0.2092, 0.5608], ["O", 0.0763, 0.6795, 0.3179], ["Ga", 0.3838, 0.7947, 0.6061], ["O", 0.3889, 0.3915, 0.5107], ["O", 0.779, 0.9272, 0.4681], ["O", 0.0808, 0.9426, 0.3385], ["O", 0.1513, 0.7336, 0.4196], ["La", 0.511, 0.5664, 0.5777], ["O", 0.6693, 0.0505, 0.8738], ["O", 0.5876, 0.2429, 0.379], ["O", 0.4871, 0.2637, 0.8191], ["O", 0.2184, 0.488, 0.3162], ["O", 0.2794, 0.1897, 0.3875], ["O", 0.4298, 0.759, 0.7617], ["O", 0.0809, 0.1786, 0.48], ["Ga", 0.7865, 0.2287, 0.8521], ["Ga", 0.2279, 0.2274, 0.6856], ["O", 0.8318, 0.402, 0.8865], ["O", 0.8808, 0.1163, 0.5566], ["O", 0.6535, 0.222, 0.5411], ["O", 0.9619, 0.4856, 0.2318], ["Ga", 0.7236, 0.4087, 0.5596], ["O", 0.3343, 0.6785, 0.8783], ["O", 0.4473, 0.4536, 0.892], ["O", 0.0824, 0.2295, 0.6479], ["O", 0.8296, 0.9287, 0.6594], ["O", 0.5275, 0.8088, 0.2878], ["O", 0.4523, 0.0109, 0.452], ["O", 0.1271, 0.5721, 0.6483], ["Ga", 0.5669, 0.4525, 0.687], ["La", 0.8247, 0.9443, 0.8619], ["Ga", 0.8501, 0.1816, 0.3842], ["O", 0.7127, 0.7034, 0.538], ["O", 0.0621, 0.4578, 0.7539], ["La", 0.2676, 0.2477, 0.8376], ["La", 0.2935, 0.7159, 0.3425], ["O", 0.7737, 0.8197, 0.3517], ["La", 0.9437, 0.1943, 0.748], ["O", 0.7345, 0.4716, 0.4891], ["O", 0.4643, 0.3486, 0.2953], ["La", 0.9006, 0.9047, 0.2741], ["O", 0.0772, 0.0767, 0.891], ["La", 0.2138, 0.8814, 0.496], ["Ga", 0.9794, 0.2588, 0.507], ["La", 0.9063, 0.4964, 0.7007], ["La", 0.1025, 0.5155, 0.842], ["O", 0.4539, 0.6998, 0.6452], ["La", 0.717, 0.6889, 0.4399], ["La", 0.5902, 0.9288, 0.698], ["O", 0.1287, 0.1554, 0.2566], ["O", 0.3795, 0.4063, 0.6711], ["La", 0.7915, 0.7718, 0.7317], ["La", 0.5018, 0.2786, 0.4636], ["O", 0.2709, 0.1021, 0.6573], ["Ga", 0.0117, 0.7797, 0.8257], ["O", 0.632, 0.712, 0.8471], ["La", 0.9431, 0.506, 0.4497], ["O", 0.6852, 0.621, 0.6531], ["O", 0.4819, 0.6946, 0.3921], ["O", 0.2909, 0.4667, 0.811], ["O", 0.6103, 0.5322, 0.7571], ["O", 0.9014, 0.7447, 0.8888], ["La", 0.3651, 0.4283, 0.3598], ["Ga", 0.95, 0.9848, 0.4962], ["O", 0.031, 0.9199, 0.442], ["O", 0.7572, 0.2806, 0.7842], ["Ga", 0.0811, 0.577, 0.576], ["La", 0.8945, 0.7497, 0.5966], ["La", 0.3111, 0.1108, 0.2962], ["La", 0.4962, 0.1393, 0.6159], ["O", 0.5604, 0.3805, 0.596], ["O", 0.0455, 0.9625, 0.5526], ["O", 0.3499, 0.1081, 0.5388], ["O", 0.7595, 0.97, 0.7715], ["O", 0.2712, 0.7203, 0.5493], ["O", 0.8712, 0.498, 0.6062], ["O", 0.5561, 0.9551, 0.5901], ["La", 0.6803, 0.5057, 0.8413], ["Ga", 0.0393, 0.7746, 0.3726], ["O", 0.821, 0.0756, 0.2552], ["Ga", 0.5175, 0.0562, 0.3818], ["O", 0.8257, 0.6593, 0.2665], ["O", 0.9747, 0.9081, 0.7943], ["O", 0.5722, 0.4776, 0.3986], ["O", 0.168, 0.1962, 0.7548], ["O", 0.8804, 0.3432, 0.3498], ["O", 0.8661, 0.627, 0.3932], ["O", 0.3912, 0.9648, 0.3284], ["O", 0.6685, 0.0212, 0.3792], ["Ga", 0.8902, 0.1039, 0.6295], ["O", 0.8971, 0.6071, 0.793], ["H", 0.5637, 0.8935, 0.2671], ["H", 0.1277, 0.8694, 0.1977], ["H", 0.1576, 0.1829, 0.2196], ["H", 0.7613, 0.063, 0.2246], ["H", 0.4521, 0.4645, 0.9308], ["H", 0.8289, 0.3912, 0.9256], ["H", 0.9492, 0.7648, 0.9232], ["H", 0.0805, 0.1055, 0.9281]]}, "structure_after_r2scan": {"lattice_angstrom": [[10.97, 0.0, 0.0], [-5.485, 9.5, 0.0], [0.0, 0.0, 24.707]], "sites_fractional": [["W", 0.1489, 0.6549, 0.0701], ["S", 0.8145, 0.3205, 0.0093], ["S", 0.8154, 0.3221, 0.135], ["W", 0.3155, 0.9889, 0.0696], ["S", 0.9815, 0.6534, 0.007], ["S", 0.982, 0.656, 0.133], ["W", 0.1488, 0.1564, 0.0687], ["S", 0.8141, 0.8235, 0.0071], ["S", 0.8162, 0.8223, 0.134], ["W", 0.3155, 0.4889, 0.0692], ["S", 0.9794, 0.1558, 0.0067], ["S", 0.9838, 0.1561, 0.1337], ["W", 0.4824, 0.8215, 0.0702], ["S", 0.1476, 0.4881, 0.0062], ["S", 0.1505, 0.4898, 0.1339], ["W", 0.4824, 0.3223, 0.0698], ["S", 0.1493, 0.988, 0.0058], ["S", 0.1487, 0.9917, 0.1319], ["W", 0.6484, 0.655, 0.0705], ["S", 0.3161, 0.3223, 0.0056], ["S", 0.315, 0.3223, 0.1328], ["W", 0.8146, 0.9895, 0.071], ["S", 0.4833, 0.656, 0.0062], ["S", 0.4811, 0.6541, 0.1338], ["W", 0.6477, 0.1539, 0.0712], ["S", 0.3161, 0.8219, 0.0063], ["S", 0.3156, 0.8221, 0.1335], ["W", 0.8145, 0.4884, 0.0711], ["S", 0.4833, 0.1553, 0.0065], ["S", 0.4805, 0.1552, 0.134], ["W", 0.9823, 0.8226, 0.0695], ["S", 0.6497, 0.4892, 0.0066], ["S", 0.6475, 0.4882, 0.1343], ["W", 0.9829, 0.323, 0.0711], ["S", 0.6485, 0.9887, 0.0072], ["S", 0.6474, 0.9873, 0.1347], ["O", 0.5892, 0.2813, 0.6931], ["Ga", 0.447, 0.6166, 0.8249], ["La", 0.6401, 0.024, 0.5033], ["O", 0.0083, 0.6783, 0.5289], ["La", 0.282, 0.5484, 0.7045], ["La", 0.4351, 0.8941, 0.838], ["O", 0.4778, 0.0239, 0.7579], ["Ga", 0.5758, 0.217, 0.7626], ["O", 0.9809, 0.7465, 0.6938], ["O", 0.9864, 0.1543, 0.3602], ["Ga", 0.6184, 0.844, 0.3499], ["O", 0.0545, 0.4444, 0.5245], ["O", 0.2103, 0.8587, 0.8214], ["O", 0.3468, 0.8929, 0.6655], ["O", 0.8455, 0.2473, 0.4528], ["Ga", 0.0786, 0.0776, 0.3974], ["O", 0.1179, 0.8479, 0.2335], ["Ga", 0.994, 0.6516, 0.2507], ["O", 0.9663, 0.2432, 0.8415], ["La", 0.0128, 0.3302, 0.276], ["La", 0.1982, 0.9262, 0.7219], ["O", 0.7977, 0.159, 0.6742], ["La", 0.6944, 0.4567, 0.3264], ["La", 0.2193, 0.2152, 0.5593], ["O", 0.0628, 0.6697, 0.3196], ["Ga", 0.3705, 0.7956, 0.609], ["O", 0.3902, 0.401, 0.5108], ["O", 0.7746, 0.9386, 0.4655], ["O", 0.0795, 0.9476, 0.3397], ["O", 0.1481, 0.7408, 0.4192], ["La", 0.5169, 0.5789, 0.5764], ["O", 0.6687, 0.0402, 0.8752], ["O", 0.562, 0.2376, 0.3722], ["O", 0.4973, 0.2658, 0.8186], ["O", 0.2143, 0.4903, 0.3196], ["O", 0.2729, 0.1923, 0.3924], ["O", 0.449, 0.7398, 0.7655], ["O", 0.0739, 0.1802, 0.4759], ["Ga", 0.784, 0.215, 0.8491], ["Ga", 0.2372, 0.2274, 0.6856], ["O", 0.8196, 0.3794, 0.8882], ["O", 0.8882, 0.1215, 0.5553], ["O", 0.6518, 0.2268, 0.5405], ["O", 0.9947, 0.4981, 0.2236], ["Ga", 0.7224, 0.4118, 0.5612], ["O", 0.3361, 0.6627, 0.8696], ["O", 0.4612, 0.4567, 0.8848], ["O", 0.0904, 0.2398, 0.6517], ["O", 0.848, 0.9334, 0.6568], ["O", 0.5243, 0.8253, 0.2843], ["O", 0.45, 0.0129, 0.4506], ["O", 0.1294, 0.5797, 0.6461], ["Ga", 0.5777, 0.4437, 0.6789], ["La", 0.8273, 0.9357, 0.8585], ["Ga", 0.8437, 0.1843, 0.3825], ["O", 0.7199, 0.7219, 0.5383], ["O", 0.0584, 0.4453, 0.7497], ["La", 0.2796, 0.2476, 0.836], ["La", 0.2859, 0.7184, 0.3438], ["O", 0.7656, 0.8165, 0.3459], ["La", 0.9534, 0.1897, 0.7454], ["O", 0.7293, 0.4781, 0.4915], ["O", 0.4574, 0.367, 0.2991], ["La", 0.9078, 0.905, 0.272], ["O", 0.0839, 0.0722, 0.8889], ["La", 0.2066, 0.8881, 0.4951], ["Ga", 0.9757, 0.264, 0.5039], ["La", 0.9026, 0.4984, 0.7049], ["La", 0.0933, 0.5002, 0.8386], ["O", 0.4511, 0.7027, 0.6428], ["La", 0.7189, 0.7003, 0.44], ["La", 0.5885, 0.9336, 0.6987], ["O", 0.1288, 0.1556, 0.2564], ["O", 0.3879, 0.4074, 0.6766], ["La", 0.7807, 0.77, 0.7306], ["La", 0.5004, 0.2822, 0.4634], ["O", 0.2612, 0.099, 0.6485], ["Ga", 0.021, 0.7769, 0.8314], ["O", 0.6435, 0.701, 0.832], ["La", 0.939, 0.5163, 0.4524], ["O", 0.68, 0.6262, 0.6508], ["O", 0.4791, 0.7013, 0.3909], ["O", 0.2926, 0.4506, 0.7979], ["O", 0.6731, 0.5181, 0.7488], ["O", 0.8993, 0.7399, 0.8921], ["La", 0.3607, 0.4377, 0.3686], ["Ga", 0.9404, 0.9879, 0.4979], ["O", 0.0141, 0.9167, 0.4419], ["O", 0.7608, 0.2774, 0.7822], ["Ga", 0.0735, 0.5809, 0.5754], ["La", 0.8978, 0.7592, 0.5989], ["La", 0.3173, 0.1268, 0.305], ["La", 0.4826, 0.1321, 0.6131], ["O", 0.5608, 0.3852, 0.5991], ["O", 0.0454, 0.9686, 0.5513], ["O", 0.3464, 0.117, 0.5342], ["O", 0.7654, 0.9739, 0.7707], ["O", 0.2617, 0.733, 0.5504], ["O", 0.87, 0.502, 0.6078], ["O", 0.545, 0.9548, 0.5899], ["La", 0.691, 0.5003, 0.8402], ["Ga", 0.0333, 0.7772, 0.3721], ["O", 0.8358, 0.075, 0.2446], ["Ga", 0.5134, 0.0558, 0.3802], ["O", 0.8301, 0.6558, 0.2589], ["O", 0.9588, 0.8804, 0.7954], ["O", 0.5733, 0.4849, 0.4007], ["O", 0.1769, 0.1526, 0.7526], ["O", 0.8615, 0.3325, 0.3413], ["O", 0.8603, 0.6308, 0.3928], ["O", 0.3902, 0.9637, 0.325], ["O", 0.6649, 0.0238, 0.3758], ["Ga", 0.8983, 0.1069, 0.6284], ["O", 0.9476, 0.594, 0.8075], ["H", 0.5195, 0.91, 0.2781], ["H", 0.1835, 0.8622, 0.2049], ["H", 0.1627, 0.1852, 0.22], ["H", 0.7358, 0.0398, 0.2429], ["H", 0.4586, 0.5143, 0.9138], ["H", 0.8105, 0.3602, 0.9266], ["H", 0.9394, 0.7386, 0.9266], ["H", 0.0873, 0.1029, 0.9258]]}, "definitions": "The barrier for holes is the channel's valence edge less the insulator's, and that for electrons is the insulator's conduction edge less the channel's. By our own rule, the glass's valence edge passes over one filled level for every 20 anions, which in oxides usually puts it 0.2 to 0.7 eV under the highest, and with nitrogen can put it further. Its conduction edge passes over up to as many empty levels that are spread over fewer than ten atoms.", "run_times": ["r²SCAN and HSE06 on the channel in our DFT code, 2 runs (3 to 12 atoms): 22 to 28 s each on 16 vCPUs (AMD EPYC, Intel Xeon).", "melt, quench and vibrations of the glass with PET-MAD, 6 runs (100 atoms): 925 to 2,149 s each on 4 vCPUs (AMD EPYC, Intel Xeon).", "r²SCAN relaxation of the glass in our DFT code, 6 runs (100 atoms): 144 to 600 s each on 16 vCPUs (AMD EPYC).", "levels of the glass in our DFT code, once with HSE06 and twice with dielectric-dependent PBE0, 6 runs (100 atoms): 343 to 1,923 s each on 16 vCPUs (AMD EPYC, Intel Xeon).", "melt and quench of the film with PET-MAD, 16 runs (122 atoms): 1,922 to 2,741 s each on 4 vCPUs (AMD EPYC).", "relaxation of the sheet on the film with PET-MAD and D3, 16 runs (158 atoms): 393 to 560 s each on 4 vCPUs (AMD EPYC).", "r²SCAN+rVV10 relaxation of the stack in our DFT code, 16 runs (158 atoms): 78 to 249 s each on 16 vCPUs (AMD EPYC, Intel Xeon)."]}